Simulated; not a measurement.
{"formula": "LiCrPO4", "space_group": "P2_1/m", "property": "band gap", "method": {"name": "HSE06, without phonons or spin–orbit coupling", "program": "dft", "known_error": "In our tests on 44 magnetic insulators of 3d metals, HSE06 missed the measured gap, mostly an edge of absorption, by 0.7 eV on average, and was usually too wide."}, "notes": ["Whether the gap is direct is judged in the zone of the magnetic cell, which is twice as large as the crystal's primitive cell and folds its bands.", "Excitations within a partly filled d shell can absorb light far below this gap.", "The remaining notes are on the crystal's structure and ground state.", "r²SCAN+U can choose the wrong magnetic order, or give one to a crystal that really has none.", "With a U, an order of the d orbitals can distort a crystal far more than it really does."], "caution": "The crystal's structure or ground state is in some doubt; see the notes after the results.", "structure": {"cell": {"a": 4.814, "b": 6.107, "c": 5.319, "beta": 110.18}, "sites": [["Li", "2e", 0.2995, 0.25, 0.639], ["Cr", "2a", 0, 0, 0], ["P", "2e", 0.6318, 0.25, 0.3274], ["O", "2e", 0.2836, 0.25, 0.1944], ["O", "2e", 0.6977, 0.25, 0.6296], ["O", "4f", 0.2435, 0.544, 0.7603]], "relaxed_in": "r²SCAN+U (U = 1 eV on Cr)", "starting_structure": "a calculated one from the Materials Project"}, "values": {"band_gap_eV": 4.23, "gap_type": "indirect, but nearly direct", "least_direct_gap_eV": 4.26, "sizes_of_the_largest_moments_within_atomic_spheres_μB": {"Cr": 3.12}}, "ground_state": {"method": "r²SCAN+U", "program": "dft", "energy_above_hull_meV_per_atom": 45, "band_gap_eV": 2.4, "magnetic_order": "antiferromagnetic"}, "notes_on_the_results": {"notes": ["The remaining notes are on the crystal's structure and ground state.", "The crystal's relaxation began in space group Cmcm with 14 atoms in the primitive cell, and didn't keep that symmetry.", "In rougher runs, whose k-points may differ, another magnetic order lies only 1.1 meV per Cr above the one that is given, and has a gap in r²SCAN+U that is about 0.4 eV narrower."]}, "run_times": {"this_property": ["HSE06 single point with band energies (28 atoms, 30 k-points, bands at 6 k-points, spin-polarised): 41 s on 16 vCPUs (AMD EPYC)."]}}